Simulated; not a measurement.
{"material": "amorphous Ti₅₀Hf₃₀La₂₀ oxide", "nominal_atomic_percent": {"Hf": 10.34, "La": 6.9, "O": 65.52, "Ti": 17.24}, "how_its_cells_were_made": "The learned potential PET-MAD-S 1.6 cooled 6 melts of about 98 atoms (starting temperature 4000 to 4400 K) at 88 to 96 K/ps, with its pressure corrected to DFT's, to 45% of their starting temperature, and then to 300 K in a few ps. VASP, in r²SCAN+rVV10 without spin, then relaxed each glass's atoms and volume at 0 K. Springs kept the hot anions from pairing. So fast a quench leaves more disorder than a real glass has, and the composition may really crystallise or unmix.", "cell": "Number 1 of 6. One cell's values scatter about the glass's.", "atoms_in_the_cell": {"Hf": 10, "La": 6, "O": 63, "Ti": 17}, "structure": {"method": "A learned potential's quench, last relaxed in r²SCAN+rVV10 by our DFT code.", "cubic_cell_side_angstrom": 10.579, "positions_angstrom": {"Hf": [[6.18, 5.97, 5.08], [5.75, 5.51, 8.31], [7.96, 6.71, 2.33], [0.69, 4.76, 2.49], [3.46, 3.03, 2.57], [1.33, 1.79, 0.2], [10.41, 9.26, 8.18], [0.23, 7.05, 10.5], [8.43, 1.19, 1.78], [6.01, 9.28, 6.38]], "La": [[4.19, 6.41, 1.1], [8.75, 3.85, 10.02], [3.1, 7.59, 8.16], [5.07, 2.25, 10.12], [3.78, 3.17, 6.14], [7.24, 8.57, 9.87]], "O": [[3.47, 1.57, 1.28], [9.84, 1.91, 0.51], [2.79, 7.66, 5.58], [5.26, 8.61, 4.63], [1.47, 10.51, 1.19], [7.98, 5.31, 7.95], [0.0, 5.12, 0.75], [7.74, 2.64, 3.19], [4.12, 9.81, 2.5], [2.62, 3.39, 10.16], [1.71, 3.97, 7.12], [0.25, 1.31, 5.42], [0.66, 7.39, 8.26], [0.54, 2.66, 8.98], [2.71, 4.99, 2.5], [5.16, 2.76, 3.83], [7.85, 2.46, 8.14], [7.59, 7.35, 4.41], [7.97, 9.71, 5.79], [1.55, 9.69, 3.87], [6.22, 5.6, 3.05], [10.5, 5.23, 8.91], [3.73, 5.12, 8.13], [6.82, 0.27, 3.17], [8.78, 7.92, 8.08], [9.78, 3.87, 6.51], [9.78, 0.61, 7.73], [5.73, 0.63, 5.71], [7.1, 2.42, 0.81], [5.94, 7.15, 6.79], [7.06, 10.23, 8.1], [3.19, 8.5, 0.0], [6.22, 4.18, 9.58], [7.84, 2.07, 5.7], [1.33, 2.82, 1.97], [2.42, 2.37, 4.22], [4.53, 9.47, 7.81], [2.08, 1.44, 6.94], [9.44, 8.66, 3.22], [6.0, 4.31, 6.53], [10.27, 3.44, 3.81], [9.56, 5.8, 3.21], [1.1, 5.47, 4.52], [6.31, 7.95, 1.66], [10.12, 0.63, 2.85], [4.92, 3.93, 1.41], [3.3, 7.43, 3.1], [4.5, 1.78, 7.87], [9.72, 6.66, 5.87], [4.19, 5.32, 4.96], [5.27, 10.31, 0.32], [8.79, 7.14, 0.5], [0.89, 7.73, 1.71], [3.25, 10.29, 5.57], [2.19, 6.12, 10.02], [1.77, 9.69, 7.64], [2.83, 0.6, 9.65], [5.39, 7.0, 9.59], [10.54, 9.14, 5.94], [7.73, 10.11, 0.98], [7.91, 4.81, 5.08], [7.8, 4.9, 1.35], [10.36, 9.08, 10.1]], "Ti": [[9.77, 5.03, 4.91], [0.56, 2.54, 7.18], [3.56, 9.0, 4.2], [3.37, 0.35, 7.89], [5.99, 9.73, 1.93], [8.07, 0.83, 7.2], [3.33, 10.09, 0.72], [0.49, 9.38, 2.42], [9.6, 6.33, 7.69], [7.82, 3.69, 6.7], [1.92, 4.56, 9.01], [6.5, 1.6, 4.39], [9.04, 8.43, 4.98], [0.62, 1.9, 3.73], [2.75, 6.28, 4.41], [1.4, 10.35, 5.79], [6.64, 3.8, 2.2]]}}, "density": {"method": "The volume that VASP's r²SCAN+rVV10 gave after the learned potential's quench.", "known_error": "It was 4% from the measured density (root mean square) in 45 oxide glasses and dense films.", "g_per_cm3": 6.23}, "thermal_conductivity": {"method": "Calculated by the harmonic theory of Allen and Feldman, in r²SCAN+rVV10 without spin, by our plane-wave PAW DFT code. That relaxed the cell's atoms again at its volume, to 0.003 eV/Å, and found its force constants by perturbation theory, at 500 eV and Γ. They were interpolated to 4×4×4 wavevectors, with the long-ranged forces of the Born charges. A mode's diffusivity sums its couplings to the others by the heat flux, and we gave that sum's delta function a Gaussian's standard deviation of 1.2 meV, which is four spacings of the lower half of the modes. The modes have Bose–Einstein statistics, and the structure is frozen at every temperature. Anharmonicity, the long free paths of sound waves, any electrons' heat and a film's interfaces are left out.", "known_error": "It usually reads low, and it failed its check on films. For about 55 bulk oxide glasses at room temperature, it gave a median 0.8 of the measured value, and 0.65 to 1.1 for eight in ten. About a quarter of those were measured as diffusivities, which we multiplied by our own heat capacities. For 19 oxide and nitride films the median was 0.8 too, but that range was 0.5 to 1.6, and it predicted the changes between one laboratory's films no better than assuming none. In–Zn and In–Ga–Zn oxides read 0.45 to 0.75, and no oxide of Hf or Zr could be checked. Other temperatures are nearly unchecked, and the cold values can be much lower still, as Si₃N₄'s was at 100 K.", "at_300_k_w_per_m_k": 0.882, "along_x_y_and_z_at_300_k_w_per_m_k": [0.868, 0.935, 0.845], "by_temperature_w_per_m_k": {"100 K": 0.406, "150 K": 0.585, "200 K": 0.718, "250 K": 0.814, "300 K": 0.882, "400 K": 0.969, "500 K": 1.02, "600 K": 1.05}}, "dielectric_response": {"method": "Perturbation theory in r²SCAN+rVV10 by our DFT code, on a shifted 2×2×2 mesh, with the ions' part from the harmonic modes at Γ. One soft mode can dominate that part in a cell.", "known_error": "These weren't themselves checked against measurements. In 356 oxide cells both constants were a median 2% above those of a method in VASP, whose static constant erred by about 25% against measured oxides. That one was 1.6 to 1.8 times too high for five of nine films with much La or Zr, and only 0.4 to 0.6 of the four highest measured constants, those of Nb₂O₅, SrTa₂O₆, LaLuO₃ and a bismuth borate.", "electronic_dielectric_constant": 4.88, "static_dielectric_constant": 23.9, "mean_born_charges_e": {"Hf": 5.18, "La": 4.47, "O": -2.58, "Ti": 4.92}}, "run_times": ["r²SCAN+rVV10 relaxation, perturbation theory with a field and Allen–Feldman sums in our DFT code (96 atoms): 572 s on 16 vCPUs (AMD EPYC)."]}